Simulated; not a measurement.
{"fragment": "HCl", "formula": "HCl", "covered_by": "F*, 16 in the cell, or 10.1 a nm²", "face": "PtSi(011)", "about": "Part of a network of reactions for the thermal atomic layer deposition of PtSi on itself. The slab was cut from the crystal at rev-vdW-DF2's lattice (a = 5.657, b = 3.626, c = 5.967 Å), and is 8.2 Å thick, with its lowest 50% of atoms held and Si outermost. In rev-vdW-DF2 it had the lowest surface energy of 37 endings of 9 low-index faces that aren't polar, each in its smallest cell, at chemical potentials midway between those of the film's equilibria with its two neighbouring solids. In rev-vdW-DF2's tests of this slab with Cl, CO and an adatom, a finer k-mesh than the energies' moved an energy of adsorption by up to 0.02 eV (1.4%), and more held layers by 0.11 eV (9.7%), where the percentages are of those energies' mean size.", "method": "Plane-wave PAW DFT in our DFT code. rev-vdW-DF2 made the structures and vibrations, from starts that learned potentials proposed, and r²SCAN+rVV10, optB88-vdW and RPBE are single points on those structures. optB88-vdW is close kin to rev-vdW-DF2, so their agreement shows little. RPBE has no dispersion, so it binds large fragments too weakly, to the slab and to each other. A star marks what is adsorbed. Energies are electronic, with no zero-point energy unless they say so. PET-MAD ran with D3 dispersion. The slab is Pt48Si48, with its lowest 48 atoms held, in a cell of 1.58 nm² by 25 Å, with a dipole correction. Its k-mesh is 2×2 shifted for structures and 2×2 shifted for energies, which are extrapolated from a Gaussian smearing of 0.2 eV. Each energy had a search for lower electronic states. rev-vdW-DF2's also tested for a magnet, and the other methods have spin only where it found one. In a bond or a structure the slab's atoms are marked (s) and the layer's (l), and z is from the slab's highest atom under the layer alone. Atoms count as bonded within 1.22 times the sum of their covalent radii plus 0.1 Å, and hollows of different stacking aren't told apart. Wavenumbers are with the slab held still, so by the reduced mass the stretch of a bond to one of its atoms is too low, by up to about half where that atom is much the lighter. The layer is held still too, so the stretch of a heavy atom's bond to one of its light atoms can be several times too low. The layer's copies are spectators, and whatever the equation names is added to them. Every structure has that same count, which stay whole on the slab but are arranged anew, and its energy is taken against the layer alone, as its own search arranged it, which needn't be the lowest way. What is added can squeeze the spectators into the rest of a small cell, which can cost more than on a wide face at this coverage. Only a metal atom that is added, bare or in a complex, may bond to spectators, and not if one of its ligands is their like. Any other bond to one counts as another species, and so as another step. Whether such a layer would form, or last at a process's temperature, isn't tested here.", "the_layer_alone_in_rev-vdW-DF2": {"copies_by_their_bonds": {"F to 1 Si": 16}, "it_rebuilds_the_face": "It moves atoms of the slab by up to about 1.5 Å."}, "known_errors": ["Against 9 binding energies of H, O and small molecules on Ru, Rh and Ir, derived from measurements, the mean absolute error was 0.33 eV (29% of the mean size) in rev-vdW-DF2, 0.49 (43%) in r²SCAN+rVV10, 0.33 (29%) in optB88-vdW and 0.29 (25%) in RPBE. In rev-vdW-DF2, all of them were too strong. RPBE's error is mostly that of NH₃ and two alkanes, which it binds too weakly or not at all. In rev-vdW-DF2, 7 differences between them of over 0.2 eV (0.61 on average) were 25% off, and 100% had the right sign. So rev-vdW-DF2 missed our pass mark (0.2 eV and 25%, with differences under 50% off and 85% right in sign). Trends between faces are barely tested. No measured case had a halogen, a precursor or a large ligand, or was on Mo or a compound.", "That check is of clean faces. Among spectators only two values were checked, water's binding among O on Ru and CO's barrier to burning among O on Rh (with 0.44 of a layer, against the measured 0.5), and the mean absolute error was 0.18 eV (20% of the mean size) in rev-vdW-DF2, 0.33 (37%) in r²SCAN+rVV10, 0.18 (21%) in optB88-vdW and 0.27 (30%) in RPBE. These are too few for a pass.", "A lower arrangement may exist. A fragment that is no step's reactant has seldom had such a start.", "Of 161 random states and tops on covered faces, a search twice as long from another seed found one lower by over 0.1 eV for 29 (18%), by 1.12 eV at most, and only a higher one for 25. It found one for 1 of the 2 that had none.", "In 14 random cases with no spin in the narrower cells, VASP's r²SCAN+rVV10 gave the saddles' heights over their two ends within 0.008 eV of this program's on average (1.0% of their mean size), and 0.04 eV at worst."], "search": "The learned potential PET-MAD relaxed 120 starts, and then 96 changes to the lowest. Some were set aside, as one of the slab's atoms left its site (20 starts); it bonded to a spectator (8 starts); it broke up (7 starts); a spectator rose out of contact with the slab (3 starts). Another learned potential relaxed the lowest again. DFT relaxed 4 of the proposed structures.", "reaction": "HCl(g) → HCl*", "its_energy_eV": {"covered": {"rev-vdW-DF2": -0.13, "r²SCAN+rVV10": -0.16, "optB88-vdW": -0.18, "RPBE": 0.03, "range": "0.21 eV, 168% of their mean size (0.05 eV without RPBE)", "signs": "too near zero to tell"}, "clean": {"rev-vdW-DF2": -0.24, "r²SCAN+rVV10": -0.26, "optB88-vdW": -0.28, "RPBE": 0.05}}, "rise_from_the_clean_face_eV": {"rev-vdW-DF2": 0.11, "r²SCAN+rVV10": 0.11, "optB88-vdW": 0.1, "RPBE": -0.02, "range": "0.13 eV, of values near zero (0.01 eV without RPBE)", "signs": "too near zero to tell"}, "in_rev-vdW-DF2": {"bonded": "it lies clear of the slab", "bonded_on_the_clean_face": "no bond to the slab", "bonds_to_the_slab_Å": "none, and the nearest contact is 3.80 Å", "own_bonds_Å": {"Cl1–H2": 1.29}, "bader_charge_e": 0.01, "bader_charges_e": {"Cl1": -0.28, "H2": 0.29}, "work_function_eV": {"the_layer_alone": 6.54, "with_it": 6.66}, "wavenumbers_cm-1": "24 29 53 144 166 2841", "to_the_nearest_spectators_Å": ["H2–F(l) 2.30", "Cl1–F(l) 3.43", "Cl1–F(l) 3.56"], "structure_Å": "Cl1 0.00 0.00 3.38; H2 1.11 -0.30 2.80; F(l) 2.33 -0.01 0.86; F(l) -0.70 1.44 0.34; F(l) 0.04 -2.37 0.73"}, "doubts": ["Some of these results are doubtful; see the notes after them."], "notes_on_the_results": {"doubts": ["HCl*, with the layer, moves an atom of the slab by about 2.07 Å, so it doesn't simply lie on the face as that was cut.", "In rev-vdW-DF2 3 of 4 starts of HCl* didn't stay as they were. The lowest of those moved an atom of the surface by 2.1 Å, 0.28 eV below the given state, which may be short-lived."]}, "run_times": ["a search for a fragment's layers with the learned potential PET-MAD (120 atoms): 4,439 s on 16 vCPUs (AMD EPYC).", "anneals by molecular dynamics, and relaxations with a learned potential, and not DFT (112 atoms): 102 s on one shared H100.", "relaxations with a learned potential, and not DFT, 2 runs (112 to 114 atoms): 1 to 2 s each on one shared H100.", "rev-vdW-DF2 relaxation of a slab in our DFT code, 9 runs (112 to 114 atoms): 104 to 599 s each on 16 vCPUs (AMD EPYC, Intel Xeon).", "rev-vdW-DF2 single point on a slab in our DFT code, with a search for lower electronic states, 5 runs (112 to 114 atoms): 43 to 768 s each on 16 vCPUs (AMD EPYC, Intel Xeon).", "a search for a fragment's poses with the learned potential PET-MAD (98 atoms): 161 s on 16 vCPUs (AMD EPYC).", "a search for a fragment's poses among spectators with the learned potential PET-MAD (114 atoms): 1,254 s on 16 vCPUs (AMD EPYC).", "r²SCAN+rVV10 single point on a slab in our DFT code, with a search for lower electronic states, 3 runs (112 to 114 atoms): 177 to 299 s each on 16 vCPUs (AMD EPYC, Intel Xeon).", "optB88-vdW single point on a slab in our DFT code, with a search for lower electronic states, 3 runs (112 to 114 atoms): 52 to 67 s each on 16 vCPUs (AMD EPYC).", "RPBE single point on a slab in our DFT code, with a search for lower electronic states, 3 runs (112 to 114 atoms): 39 to 65 s each on 16 vCPUs (AMD EPYC, Intel Xeon).", "rev-vdW-DF2 force constants of an adsorbate by finite differences in our DFT code (114 atoms): 319 s on 16 vCPUs (AMD EPYC)."]}